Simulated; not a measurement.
{"formula": "RbY2AgTe4", "space_group": "Cmcm", "property": "orbital make-up of the electronic states", "method": {"name": "r²SCAN+rVV10, with Löwdin's projections of the states", "program": "our DFT code", "known_error": "In our tests on 61 crystals, our DFT code and VASP agreed within 0.05 eV on a centre and 1 point on a share nine times in ten, but another choice of orbitals often changes a share by 10 to 60% of itself, and typically moves a centre by 0.1 eV, or by 0.3 for an early metal's d and 0.7 for a metal's p."}, "notes": ["Our DFT code projects the states on free atoms' orbitals, made orthogonal by Löwdin's method, and our own script averages over energy, so counts and shares are approximate.", "A shell's centre is the mean energy of the middle 80% of its filled states, over all its element's atoms, and its marks are the means around their 10% and 90% points. Its count includes its share of the bonds, so a formally empty shell has one too.", "Energies are from the valence-band top, and states are counted down to −12 eV, or −17 for Rb 4p, Y 4d, Te 5s and Te 5p. A shell may have gaps between its marks, so its centre is a mean and needn't be a level. Weight in a distant band can pull a mark far out, and the centre too.", "The shares of the highest filled and the lowest empty state are means over any states that are degenerate with them. Those within 0.3 eV can differ, since a flatter band nearby can outweigh that state.", "The rest of the states lies in shells that aren't named, such as most elements' outer s, or in no orbital, as between the atoms. Most metals' empty p shells aren't projected on, so their neighbours' counts and shares take in part of that weight.", "The d shell of Y is wide enough to take in part of the neighbours' states, so its weight in the filled states can be too high.", "These states are calculated without spin–orbit coupling, which would split Rb 4p and Te 5p.", "The remaining notes are on the crystal's structure and ground state.", "r²SCAN+rVV10 puts Cu's and Ag's filled d levels too high, so such a compound's gap is typically 0.6 to 1.1 eV too narrow, and can close.", "With spin–orbit coupling a gap in r²SCAN+rVV10 is usually too narrow, so it needn't be nearer the real one than the gap without."], "values": {"filled_shells": {"Rb 4p": {"electrons_per_atom": 6.0, "centre_eV": -11.06, "lower_mark_eV": -11.5, "upper_mark_eV": -10.5}, "Ag 4d": {"electrons_per_atom": 9.9, "centre_eV": -4.3, "lower_mark_eV": -4.7, "upper_mark_eV": -2.4}, "Y 4d": {"electrons_per_atom": 1.8, "centre_eV": null, "lower_mark_eV": null, "upper_mark_eV": -1.1}, "Te 5s": {"electrons_per_atom": 1.7, "centre_eV": -10.73, "lower_mark_eV": -11.4, "upper_mark_eV": -9.4}, "Te 5p": {"electrons_per_atom": 4.8, "centre_eV": -2.18, "lower_mark_eV": -4.1, "upper_mark_eV": -0.8}}, "shares_within_0.3_eV_of_the_valence_band_top_percent": {"Te 5p": 82, "Ag 4d": 10, "Y 4d": 6, "the rest": 2}, "shares_within_0.3_eV_of_the_conduction_band_bottom_percent": {"Y 4d": 80, "Te 5p": 11, "Te 5s": 1, "the rest": 8}, "shares_of_the_highest_filled_state_percent": {"Te 5p": 83, "Ag 4d": 11, "Y 4d": 4, "the rest": 2}, "shares_of_the_lowest_empty_state_percent": {"Y 4d": 78, "Te 5p": 11, "Ag 4d": 1, "Te 5s": 1, "the rest": 8}}, "structure": {"cell": {"a": 4.463, "b": 15.008, "c": 15.703}, "sites": [["Rb", "4c", 0, 0.1228, 0.25], ["Ag", "4c", 0, 0.8393, 0.25], ["Y", "8f", 0, 0.3684, 0.068], ["Te", "4a", 0, 0, 0], ["Te", "4c", 0, 0.4459, 0.25], ["Te", "8f", 0, 0.2668, 0.6048]], "relaxed_in": "r²SCAN+rVV10", "starting_structure": "a calculated one from the Alexandria database"}, "ground_state": {"method": "r²SCAN+rVV10", "program": "our DFT code", "energy_above_hull_meV_per_atom": 19, "magnetic_order": "none"}, "notes_on_the_results": {"notes": ["Part of Y 4d lies far down, among the s bands, which pull its lower mark down to −8.8 eV, and can pull its centre too, which comes out at −2.78 eV, so neither is given as a value.", "The highest energy at which Rb 4p holds most of the states is −10.89 eV, with no empty range between that and the next filled states."]}, "run_times": {"this_property": ["Our DFT code, r²SCAN+rVV10 single point with density of states (16 atoms, 108 k-points, 676-point k-mesh for the density of states): 2.6 min on 16 vCPUs (Intel Xeon)."]}}